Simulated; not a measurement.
{"formula": "La2FeCuC", "space_group": "P4/mmm", "property": "plasma frequency and Fermi velocity", "method": {"name": "r²SCAN", "program": "The DFT code and BoltzTraP2 26.3.1", "known_error": "In our tests on 28 metals, its plasma frequencies missed the measured ones by 13% in the median and were mostly too high, most of all in the magnets Fe and FeSn, at 1.7 and 2.6 times the measured."}, "notes": ["BoltzTraP2 interpolated the bands from 1539 irreducible k-points. The sums over the Fermi surface are at 300 K, without spin–orbit coupling. The plasma frequency is Drude's, unscreened. All electrons are taken to have one mean free path λ, which isn't calculated. Correlations that make electrons heavier are left out.", "These are the figures of the magnetic order that is given, and can change much with that order.", "The remaining notes are on the crystal's structure and ground state.", "r²SCAN puts the magnetic metals Cr, Fe and Co too low in energy beside many of their compounds, so one that has been made can seem unstable, most of all where that element is among its competing phases.", "r²SCAN can give a metal moments that are too large, or that the real one lacks, and can choose the wrong order."], "values": {"plasma_frequency_eV": 2.38, "rms_fermi_velocity_1e5_m_per_s": 2.86, "resistivity_times_mean_free_path_1e-16_ohm_m2": 28.2, "lowest_plasma_frequency_eV": 2.37, "highest_plasma_frequency_eV": 2.4, "resistivity_times_mean_free_path_along_best_axis_1e-16_ohm_m2": 26.2, "resistivity_times_mean_free_path_along_worst_axis_1e-16_ohm_m2": 33.2}, "structure": {"cell": {"a": 5.313, "c": 3.735}, "sites": [["La", "2e", 0, 0.5, 0.5], ["Fe", "1a", 0, 0, 0], ["Cu", "1c", 0.5, 0.5, 0], ["C", "1b", 0, 0, 0.5]], "relaxed_in": "r²SCAN", "starting_structure": "a calculated one from the Alexandria database"}, "ground_state": {"method": "r²SCAN", "program": "dft", "energy_above_hull_meV_per_atom": 69, "magnetic_order": "antiferromagnetic"}, "notes_on_the_results": {"notes": ["The plasma frequency is 2.37 eV in the ab plane and 2.40 along c, with a root mean square of 2.38. On their own k-mesh, these sums have 0.56 states per eV and atom at the Fermi level.", "The resistivity times λ is 26.2 × 10⁻¹⁶ Ω m² in the ab plane and 33.2 along c, with a harmonic mean of 28.2."]}, "run_times": {"this_property": ["r²SCAN single point with band energies, 11 runs (10 atoms, 400 k-points, spin-polarised): from 16 s (bands at 48 k-points) to 56 s (bands at 513 k-points) on 16 vCPUs (AMD EPYC), summing to 6.1 min.", "BoltzTraP2, band interpolation and Boltzmann transport, 5 runs (10 atoms, 10 bands): from 4 s (48 irreducible k-points) to 27 s (1,539 irreducible k-points) on 4 vCPUs (AMD EPYC), summing to 46 s.", "Together these used 1.7 vCPU-hours."]}}